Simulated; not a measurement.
{"film": "amorphous Ga₂O₃", "defect": "one H in an oxygen vacancy", "method": "Plane-wave PAW DFT in VASP 6.6.1, with the potentials In_d, Ga_d_GW, Zn, O and H, at 450 eV, in a periodic amorphous cell of about 72 metal atoms, made self-consistent at the one k-point (¼, ¼, ¼). Each run begins with a rough one in PBEsol, which in a charged cell gives a BRMIX warning, as it starts from neutral atoms. Every run is a single point at a structure that r²SCAN relaxed in our DFT code, in a cell that a learned potential had quenched. A defect's structure is a minimum from a search about one site. It needn't be the lowest there, nor its charge the stable one. The cell has one defect for about 100 O, and a uniform background cancels any charge. Its O are matched to the perfect film's by the least movement, which also names any vacant site, and a distance from the defect is from the nearest of that site and its H. r²SCAN and LAK are meta-GGAs, and HSE06 is a screened hybrid. A quadrupole coupling, as NMR sees it, is C_Q = eQV_zz/h, where V_zz is the largest principal value in size of the electric field gradient at the nucleus, with the atoms at rest and no spin. η is that tensor's asymmetry, from 0 to 1, and near 1 the sign of C_Q means little. Q is 2.85783 for ²H, −25.58 for ¹⁷O, 772 for ¹¹⁵In, 107 for ⁷¹Ga and 122 for ⁶⁷Zn, in mb (Pyykkö, Mol. Phys. 116, 1328, 2018), the last good to 8%. The cores are frozen, so their polarisation is left out. The atoms described are any H, any hydroxyl's O, the nearest metal to any H on metal and, where electrons are trapped, the nearby metal or pair of metals whose spheres gain most s electrons in r²SCAN. Beside an H, those must also match the metals that hold the electrons in our DFT code. If that leaves no O or no metal, the most changed one is added, which is that within 4 Å whose 1s level the defect moves most, up or down. In, Ga and Zn count as bonded to O within 2.65, 2.35 and 2.5 Å, and to H within 2.45, 2.2 and 2.25, and H to O within 1.3.", "film's_making": "The film is modelled by 8 cubic, periodic and stoichiometric cells of 180 atoms, with no surface and no hydrogen of their own. A learned potential cooled each from a melt, at 10 K/ps from 1,900 to 700 K, at no pressure. r²SCAN relaxed the cells to zero pressure, though a cube keeps a shear stress of about 1 GPa, and aged them: it put a vacancy (neutral, and +2) or a proton at each O, or a hydride beside each metal atom, relaxed, undid that and relaxed again, and kept any form that was over 0.04 eV lower with no O–O or metal–metal bond. A wider search can still find lower ones. A sputtered or ALD film isn't made so, and its structure may differ.", "known_errors": "Against PySCF's r²SCAN with all electrons in 11 small molecules, the gradients at In, Ga and Zn were on average 10 to 12% too small with the usual potentials, and 2 to 4% with semicore ones, which free the next s and p shells. With either they were about 4% too small at O, and 3% too large at H. In four cells of amorphous InGaZnO₄, semicore potentials raised In's by 10%, Ga's by 9% and Zn's by 4%. No value here is corrected for that. In five defects' cells with the usual potentials, a cutoff of 600 eV or four k-points moved an element's in r²SCAN by under 1% on average. No larger cell was tried, and no second code has repeated a film.", "lab_check": "Against seven measured couplings of Zn, Ga and O in crystalline oxides and hydroxides, r²SCAN's median miss was 20%, which misses our bar of 15%, LAK's 20% and HSE06's 18%. r²SCAN's were 20 to 26% too small at three Ga, 43% at the one Zn, and up to 17% too large at three O. With semicore potentials, which we tried afterwards, its median miss was 18%. We found none at In or H, or in a film.", "series": "Quadrupole couplings: single H atoms in oxygen vacancies in amorphous Ga₂O₃", "cell": {"name": "cell 2, site 154", "atoms_with_no_defect": "Ga72 O108", "side_Å": 12.88, "film's_density_g/cm³": 5.26}, "charge": "+1", "hydrogen_is": "H on metal", "metals_about_the_vacant_site_in_the_perfect_film": "Ga3", "atoms_within_4_Å_of_the_defect_or_described_below,_by_their_numbers_in_this_cell,_xyz_in_Å": "the vacant site: -0.24 -0.30 -0.02; H 179: 0.00 0.00 0.00; Ga 46: 0.09 -0.35 1.70; Ga 16: -0.56 0.96 -1.37; O 120: -1.88 -0.59 -1.52; O 92: -1.13 -1.79 1.46; Ga 61: -2.32 -1.50 0.07; O 154: 0.49 2.39 -0.65; O 98: 1.55 0.88 1.85; O 100: -1.23 0.70 2.50; Ga 37: 1.60 2.36 0.80; O 125: 0.44 0.62 -2.94; O 111: 1.51 -1.52 2.50; O 119: -2.22 1.93 -1.52; O 87: -1.79 -3.08 -0.94; O 155: -3.50 0.09 0.76; Ga 59: -2.82 1.43 1.81; O 161: 3.21 1.73 -0.38; O 164: 0.22 3.07 2.02; Ga 56: 2.83 -0.20 2.52; Ga 4: -3.30 0.44 -2.31; Ga 26: -2.34 -2.43 -2.60", "nuclei": [{"nucleus": "²H of atom 179", "is": "an H on metal", "neighbours_(and_how_many_O_each_metal_has)": "Ga at 1.74 Å (4 O), Ga at 1.77 Å (4 O); nearest O at 2.49 and 2.52 Å", "C_Q_MHz": {"r²SCAN": 0.076, "LAK": 0.079, "HSE06": 0.08}, "η": {"r²SCAN": 0.02, "LAK": 0.02, "HSE06": 0.02}}, {"nucleus": "¹⁷O of atom 155", "is": "the most changed O within 4 Å", "neighbours_(and_how_many_O_each_metal_has)": "Ga at 1.83 Å (4 O), Ga at 1.85 Å (4 O), Ga at 2.10 Å (5 O)", "from_the_defect_Å": 3.38, "in_the_perfect_film": "Ga at 1.79 Å (4 O), Ga at 1.79 Å (4 O)", "moved_from_there_Å": 0.69, "in_the_perfect_film_in_r²SCAN": {"C_Q_MHz": 4.61, "η": 1.0}, "C_Q_MHz": {"r²SCAN": 4.87, "LAK": 4.54, "HSE06": 5.05}, "η": {"r²SCAN": 0.45, "LAK": 0.44, "HSE06": 0.46}}, {"nucleus": "⁷¹Ga of atom 46", "is": "the nearest metal to an H on metal", "neighbours": "O at 1.87, 1.91, 1.91 and 2.00 Å; H at 1.74 Å; nearest metal Ga at 2.86 Å", "from_the_defect_Å": 1.74, "in_the_perfect_film": "O at 1.85, 1.89, 1.92, 1.92 and 2.02 Å; nearest metal Ga at 2.83 Å", "moved_from_there_Å": 0.1, "in_the_perfect_film_in_r²SCAN": {"C_Q_MHz": -10.1, "η": 0.2}, "C_Q_MHz": {"r²SCAN": 16.6, "LAK": 16.6, "HSE06": 17.4}, "η": {"r²SCAN": 0.92, "LAK": 0.91, "HSE06": 0.9}}], "other_atoms_within_4_Å": {"columns": "the atom (and its neighbours), its distance from the defect in Å, C_Q in MHz in the perfect film in r²SCAN, the same here in r²SCAN, LAK and HSE06, and η here in r²SCAN", "rows": ["Ga 16 (4 O and 1 H, was 5 O) 1.77 -10.9 9.7 9.8 10.3 0.48", "O 120 (Ga4) 2.24 -1.82 2.54 2.40 2.62 0.49", "O 92 (Ga3) 2.29 4.93 6.10 5.73 6.26 0.28", "Ga 61 (5 O) 2.40 20.8 6.8 7.2 7.2 0.75", "O 154 (Ga3) 2.53 6.43 6.50 6.15 6.68 0.28", "O 98 (Ga3) 2.57 4.31 4.43 4.12 4.61 0.09", "O 100 (Ga3) 2.87 5.24 5.20 4.98 5.31 0.55", "Ga 37 (5 O) 2.96 14.8 13.3 13.6 13.7 0.19", "O 125 (Ga3) 3.04 6.27 6.18 5.79 6.36 0.43", "O 111 (Ga3) 3.29 5.38 5.53 5.10 5.73 0.29", "O 119 (Ga4) 3.31 -2.69 2.66 2.53 2.75 0.97", "O 87 (Ga3) 3.31 5.43 5.71 5.28 5.92 0.81", "Ga 59 (4 O) 3.61 22.3 -21.7 -21.7 -22.5 0.86", "O 161 (Ga3) 3.66 3.78 3.88 3.64 4.05 0.08", "O 164 (Ga3) 3.68 6.96 7.08 6.73 7.22 0.29", "Ga 56 (4 O) 3.79 19.5 19.1 19.1 19.9 0.99", "Ga 4 (5 O) 3.89 -26.9 -17.4 -17.7 -18.1 0.79", "Ga 26 (5 O) 3.95 6.7 -10.5 -10.7 -11.0 0.90"]}, "run_times": ["r²SCAN ground state, with core levels and field gradients, in VASP, 2 runs (180 atoms): 519 to 594 s each on 16 vCPUs (AMD EPYC, Intel Xeon).", "LAK ground state, with core levels and field gradients, in VASP (180 atoms): 561 s on 16 vCPUs (Intel Xeon).", "HSE06 ground state, with core levels and field gradients, in VASP (180 atoms): 3,084 s on 16 vCPUs (AMD EPYC)."]}